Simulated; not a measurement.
{"formula": "MgCd2ZnSe4", "space_group": "I-4", "property": "second-order optical susceptibility", "method": {"name": "r²SCAN perturbation theory to third order, for the electrons at low frequency with the ions held, on the structure from r²SCAN+rVV10", "program": "The DFT code, with our own scripts for the figures over directions", "known_error": "In our tests on 17 crystals with gaps over 1.5 eV in r²SCAN, a main entry was typically 15% from the one measured with infrared light and at worst 3 times it, in NaNO₂, and small entries were far rougher."}, "notes": ["The response has local fields but no excitons, and keeps r²SCAN's own gap, which is about 1.8 eV on its k-mesh, though a mesh can miss the band edges.", "d is half of χ⁽²⁾, in Voigt's notation with x, y and z along a, b and c. Symmetry, and Kleinman's at low frequency, gives the entries that aren't listed, and all change sign in the inverted crystal.", "A powder's d is Kurtz and Perry's root mean square over orientations, which ignores phase matching. The largest d is a size, without its sign.", "A direction in square brackets is a lattice vector's.", "The remaining notes are on the crystal's structure and ground state.", "The gap in r²SCAN+rVV10 is typically 20 to 30% too narrow, by our tests."], "values": {"powder_d_pm_per_V": 15.4, "largest_d_with_pump_and_harmonic_polarised_alike_pm_per_V": 21.0, "light_polarised_for_that_d": "along [221]", "d_pm_per_V": {"d14": -18.2, "d31": -0.86}, "refractive_indices_for_light_polarised": {"across c": 2.407, "along c": 2.388}, "miller_ratio_pm_per_V": 0.142}, "structure": {"cell": {"a": 5.946, "c": 11.843}, "sites": [["Mg", "2a", 0, 0, 0], ["Cd", "2b", 0, 0, 0.5], ["Cd", "2c", 0, 0.5, 0.25], ["Zn", "2d", 0, 0.5, 0.75], ["Se", "8g", 0.2299, 0.2579, 0.8716]], "relaxed_in": "r²SCAN+rVV10", "starting_structure": "a calculated one from the Open Quantum Materials Database"}, "ground_state": {"method": "r²SCAN+rVV10", "program": "dft", "energy_above_hull_meV_per_atom": 12, "magnetic_order": "none"}, "notes_on_the_results": {"notes": ["Miller's ratio is the powder's d over the cube of the mean linear susceptibility. The run bounds its own numerical error at 0.01 pm/V in an entry of d."]}, "run_times": {"this_property": ["r²SCAN DFPT Raman tensors and χ⁽²⁾ with their ground state (8 atoms, 4×4×4 k-mesh, 9×9×9 k-mesh for the density and further k-points of its own for the field's response): 3.9 min on 16 vCPUs (AMD EPYC)."]}}